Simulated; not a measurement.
{"material": "amorphous HfSiO₄ on monolayer WSe₂", "family": "amorphous insulators on monolayer channels", "design": {"channel": "WSe2", "host": "Hf", "guest": "Si", "share": 0.5, "nitrogen": 0}, "what": "one periodic stack of amorphous HfSiO₄ and monolayer WSe₂, with two interfaces", "formula": "Hf21W12H8O88Se24Si21", "method": "A stack is periodic, with one perfect trigonal prismatic sheet of 12 formula units between the two faces of a film of the insulator. The film was melted and quenched alone by the learned potential PET-MAD, with every mass set to 25 u, and four hydrogens on each face, which extra anions balance (two H₂O in an oxide). Restraints kept it within 21 Å, the anions apart, and each hydrogen on an anion near its face. That potential, with D3's dispersion, laid the sheet on the film and set the stack's height. Then r²SCAN+rVV10 relaxed its atoms for up to about eight steps at Γ, and r²SCAN at one other k-point lined up the sheet and the film's middle by the potentials at their atoms. The insulator's edges are medians over 6 cells of the glass alone, which PET-MAD quenched and r²SCAN relaxed. They are from PBE0 with 1/ε∞ of exact exchange, in one snapshot of PET-MAD's zero-point and 300 K vibrations. The sheet is cut from the 2H crystal, as r²SCAN+rVV10 relaxes that. Its edges are the free sheet's in HSE06, each moved as spin–orbit coupling moves r²SCAN's. The code is our DFT code, but for the crystal, the spin–orbit shifts and the glass's ε∞, which are VASP's.", "check_against_measurements": {"summary": "This method failed its check, against 20 barriers for holes by photoemission on MoS₂ and WS₂ of one or more layers. A change of insulator was 1.31 eV off (root mean square), where 0.5 was allowed and predicting no change gives 1.28. The values were 1.0 eV off, and the worst, one each of TiO₂ and ZnO, 2.5 eV. Three changes of channel on silica were 0.95 eV off, against 0.57. Six conduction edges by internal photoemission were from 0.4 eV too low to 1.4 eV too high. These figures are from before hydrogen was tethered to the anions in the melt. The channel's gap, which the barrier for electrons subtracts, is unchecked, as are the density, the permittivity and the bonds.", "properties": {}}, "caveats": ["The barriers rest on the dipoles of the film's faces, which the potential and the assumed amount of hydrogen set, and the standard errors leave that out. The potential feels no long-range field, and nothing keeps a film unpolarised. So a stack's barriers are for the film's middle, between faces whose own can differ by 2 eV. An insulator that is grown on a sheet may meet it quite differently, and its screening of the sheet's gap isn't included.", "A stack has a gap if r²SCAN gives it over 0.3 eV at its one k-point. The others are averaged in, and the mean is unsound if they are the majority.", "By our own rule, a cell is partly crystallised if its cations' strongest Bragg peak is over half a perfect crystal's. Glassy ones have 0.15 to 0.4 of it, and some lie between.", "The hybrid's gaps of these glasses can miss those of real films by about 2 eV either way. Silica's is 9.9 eV against a measured 8.9 (Afanas'ev and Stesmans, 2000).", "The quick quench leaves defects in some films, such as molecules of water, or silicon with under four anions."], "against_photoemission": "This very pair wasn't compared. In the check's SiO₂ on multilayer WSe₂, the insulator's conduction edge over the channel's valence edge is 0.41 eV below one group's measured value. This design may miss by another amount.", "this_stack": {"electron_barrier_ev": 1.668, "hole_barrier_ev": 4.129, "r2scan_gap_at_one_k_point_ev": 2.276}, "mean_of_all_stacks": {"electron_barrier_ev": 1.395, "hole_barrier_ev": 4.403, "percent_with_a_gap": 100.0}, "partly_crystallised": false, "strongest_bragg_peak_of_the_cations": 0.246, "closest_pair_across_without_hydrogen": {"atoms": "Se–O", "angstrom": 3.0}, "hydrogens_on_no_anion": 0, "oxygens_with_two_or_more_hydrogens": 1, "silicons_with_under_four_anions": 0, "quench_ps": 13.8, "structure_from_learned_potential": {"lattice_angstrom": [[11.424, 0.0, 0.0], [-5.712, 9.894, 0.0], [0.0, 0.0, 26.2]], "sites_fractional": [["W", 0.1907, 0.655, 0.057], ["Se", 0.8572, 0.3224, 0.9941], ["Se", 0.8588, 0.3225, 0.1206], ["W", 0.3556, 0.9867, 0.057], ["Se", 0.0233, 0.6546, 0.9942], ["Se", 0.0249, 0.6567, 0.1207], ["W", 0.1899, 0.1556, 0.0569], ["Se", 0.856, 0.8216, 0.9942], ["Se", 0.858, 0.8232, 0.1212], ["W", 0.3564, 0.4878, 0.0578], ["Se", 0.0233, 0.1553, 0.9935], ["Se", 0.0245, 0.1558, 0.1207], ["W", 0.5245, 0.8223, 0.0577], ["Se", 0.1912, 0.4889, 0.9936], ["Se", 0.1901, 0.4887, 0.1209], ["W", 0.5235, 0.3222, 0.0577], ["Se", 0.19, 0.9881, 0.9934], ["Se", 0.1898, 0.9891, 0.1201], ["W", 0.6909, 0.6555, 0.0582], ["Se", 0.3579, 0.3226, 0.9939], ["Se", 0.3564, 0.3213, 0.1206], ["W", 0.8574, 0.9894, 0.0574], ["Se", 0.5238, 0.6546, 0.9952], ["Se", 0.5234, 0.6551, 0.1214], ["W", 0.6914, 0.1555, 0.0578], ["Se", 0.3585, 0.8213, 0.9939], ["Se", 0.3566, 0.8207, 0.1202], ["W", 0.8577, 0.4888, 0.0579], ["Se", 0.5239, 0.1549, 0.9942], ["Se", 0.5214, 0.1528, 0.1202], ["W", 0.0234, 0.8222, 0.0572], ["Se", 0.6912, 0.4889, 0.9949], ["Se", 0.6903, 0.4881, 0.1214], ["W", 0.0244, 0.322, 0.0572], ["Se", 0.6906, 0.9893, 0.9943], ["Se", 0.6914, 0.9891, 0.1212], ["O", 0.4045, 0.4057, 0.6655], ["O", 0.1025, 0.2484, 0.4772], ["Si", 0.1847, 0.8209, 0.6276], ["O", 0.5087, 0.8575, 0.3396], ["Hf", 0.1729, 0.9789, 0.4464], ["O", 0.4975, 0.0514, 0.393], ["O", 0.2659, 0.8084, 0.4409], ["O", 0.2398, 0.9424, 0.8081], ["O", 0.3246, 0.5001, 0.7398], ["O", 0.3359, 0.9586, 0.2121], ["O", 0.3701, 0.3633, 0.4663], ["O", 0.9213, 0.2299, 0.2382], ["O", 0.2931, 0.4137, 0.5687], ["O", 0.8055, 0.2479, 0.7815], ["Si", 0.3084, 0.5391, 0.3615], ["Hf", 0.659, 0.8401, 0.5083], ["O", 0.2547, 0.6489, 0.3696], ["O", 0.5837, 0.5456, 0.883], ["O", 0.0552, 0.1927, 0.59], ["O", 0.108, 0.6694, 0.6535], ["O", 0.5609, 0.8493, 0.4385], ["O", 0.5427, 0.6483, 0.5156], ["O", 0.0897, 0.8285, 0.5833], ["O", 0.1849, 0.7542, 0.8875], ["O", 0.1349, 0.952, 0.2731], ["O", 0.5094, 0.1785, 0.792], ["O", 0.9785, 0.3595, 0.3256], ["O", 0.0795, 0.5786, 0.4952], ["Si", 0.226, 0.294, 0.4376], ["O", 0.0272, 0.5118, 0.24], ["Hf", 0.8239, 0.5099, 0.3795], ["Si", 0.5809, 0.8377, 0.8287], ["O", 0.7033, 0.4142, 0.629], ["Si", 0.7348, 0.4663, 0.5688], ["Si", 0.572, 0.731, 0.6445], ["O", 0.586, 0.7241, 0.7937], ["O", 0.8387, 0.4199, 0.5479], ["Si", 0.5661, 0.7929, 0.3809], ["O", 0.1735, 0.4031, 0.6542], ["Hf", 0.0913, 0.5615, 0.3172], ["O", 0.4715, 0.8877, 0.8171], ["O", 0.2329, 0.4063, 0.3973], ["Si", 0.8423, 0.6686, 0.7548], ["O", 0.5946, 0.9783, 0.2449], ["O", 0.4561, 0.4686, 0.2679], ["O", 0.1047, 0.3275, 0.7894], ["O", 0.0574, 0.4096, 0.5643], ["Hf", 0.9553, 0.2837, 0.7358], ["Hf", 0.9813, 0.1026, 0.5251], ["O", 0.2053, 0.925, 0.6736], ["O", 0.2115, 0.9402, 0.3748], ["O", 0.2573, 0.2394, 0.3126], ["Hf", 0.9431, 0.8063, 0.5365], ["Hf", 0.5852, 0.5515, 0.8075], ["O", 0.3321, 0.8472, 0.6062], ["Si", 0.2511, 0.9152, 0.2642], ["O", 0.599, 0.0627, 0.7124], ["O", 0.6219, 0.6259, 0.6294], ["O", 0.2466, 0.5982, 0.8161], ["O", 0.0371, 0.774, 0.4708], ["O", 0.9799, 0.9153, 0.3929], ["Si", 0.325, 0.4859, 0.6789], ["O", 0.7615, 0.16, 0.4003], ["Hf", 0.6629, 0.205, 0.6575], ["Hf", 0.5117, 0.1266, 0.2428], ["O", 0.512, 0.3966, 0.7586], ["O", 0.1446, 0.7437, 0.7515], ["Hf", 0.5952, 0.4714, 0.677], ["Hf", 0.2583, 0.7786, 0.8189], ["O", 0.6875, 0.2708, 0.2159], ["Si", 0.8241, 0.8063, 0.4043], ["Si", 0.4873, 0.9109, 0.5882], ["O", 0.5352, 0.2603, 0.6941], ["O", 0.5795, 0.8064, 0.8886], ["O", 0.4686, 0.6263, 0.3741], ["O", 0.4125, 0.6423, 0.6598], ["O", 0.8106, 0.6259, 0.5589], ["O", 0.9899, 0.0949, 0.3149], ["Si", 0.4502, 0.234, 0.7483], ["O", 0.8484, 0.2682, 0.671], ["O", 0.7208, 0.8331, 0.3702], ["Hf", 0.4676, 0.9945, 0.4695], ["Si", 0.6436, 0.1797, 0.3723], ["O", 0.024, 0.6023, 0.3988], ["O", 0.7156, 0.9709, 0.8045], ["Si", 0.9729, 0.435, 0.5216], ["Hf", 0.1611, 0.9486, 0.7441], ["O", 0.4204, 0.2332, 0.2407], ["Hf", 0.123, 0.0466, 0.3365], ["O", 0.8375, 0.9048, 0.5538], ["O", 0.7851, 0.6515, 0.3902], ["Hf", 0.454, 0.4572, 0.5287], ["O", 0.9361, 0.8389, 0.7517], ["O", 0.6975, 0.6303, 0.7282], ["Si", 0.2435, 0.4658, 0.7933], ["O", 0.9097, 0.3269, 0.4748], ["O", 0.0706, 0.001, 0.5058], ["O", 0.6703, 0.3276, 0.3911], ["Hf", 0.0776, 0.2726, 0.2842], ["O", 0.3405, 0.0518, 0.4857], ["O", 0.2308, 0.4876, 0.3058], ["Si", 0.1079, 0.6873, 0.4509], ["Hf", 0.7924, 0.9096, 0.7435], ["O", 0.3625, 0.4528, 0.8292], ["O", 0.2897, 0.1463, 0.7415], ["O", 0.5859, 0.3981, 0.5439], ["Hf", 0.6238, 0.0964, 0.7829], ["O", 0.4973, 0.8955, 0.5265], ["O", 0.8027, 0.0655, 0.4905], ["O", 0.9208, 0.0873, 0.7268], ["O", 0.6612, 0.193, 0.3101], ["O", 0.5781, 0.067, 0.6039], ["O", 0.8777, 0.5124, 0.3095], ["O", 0.2148, 0.3018, 0.2272], ["O", 0.5702, 0.8279, 0.5986], ["O", 0.6387, 0.1598, 0.4837], ["O", 0.9037, 0.5985, 0.7191], ["O", 0.7928, 0.8073, 0.465], ["O", 0.3864, 0.0071, 0.3022], ["O", 0.0565, 0.4865, 0.7273], ["Hf", 0.838, 0.3294, 0.2643], ["O", 0.2075, 0.7682, 0.293], ["O", 0.6686, 0.8387, 0.6873], ["Si", 0.3403, 0.3097, 0.2593], ["O", 0.7893, 0.6168, 0.8117], ["Si", 0.0569, 0.6187, 0.7111], ["O", 0.2011, 0.1538, 0.4102], ["Si", 0.1457, 0.3551, 0.5942], ["Hf", 0.3374, 0.8639, 0.3591], ["Si", 0.7797, 0.1804, 0.4622], ["H", 0.5703, 0.9291, 0.2778], ["H", 0.692, 0.0196, 0.2422], ["H", 0.0821, 0.5033, 0.2138], ["H", 0.5464, 0.4844, 0.2712], ["H", 0.1663, 0.8228, 0.8995], ["H", 0.5879, 0.7282, 0.8972], ["H", 0.6601, 0.5551, 0.9021], ["H", 0.3501, 0.4466, 0.8657]]}, "structure_after_r2scan": {"lattice_angstrom": [[11.424, 0.0, 0.0], [-5.712, 9.894, 0.0], [0.0, 0.0, 26.2]], "sites_fractional": [["W", 0.185, 0.6374, 0.0567], ["Se", 0.851, 0.3039, 0.9935], ["Se", 0.854, 0.3052, 0.1208], ["W", 0.349, 0.9681, 0.0571], ["Se", 0.0172, 0.6364, 0.9934], ["Se", 0.0186, 0.6387, 0.1207], ["W", 0.1845, 0.1375, 0.0566], ["Se", 0.8498, 0.8036, 0.9933], ["Se", 0.8517, 0.8045, 0.1211], ["W", 0.3509, 0.4701, 0.0576], ["Se", 0.0176, 0.1371, 0.9929], ["Se", 0.0189, 0.1376, 0.1209], ["W", 0.518, 0.8047, 0.0576], ["Se", 0.1852, 0.4706, 0.9932], ["Se", 0.1839, 0.4705, 0.121], ["W", 0.5174, 0.3042, 0.0576], ["Se", 0.1841, 0.97, 0.9928], ["Se", 0.1828, 0.9706, 0.1203], ["W", 0.6846, 0.6373, 0.0577], ["Se", 0.3521, 0.305, 0.9933], ["Se", 0.3505, 0.3033, 0.1209], ["W", 0.8519, 0.9712, 0.0572], ["Se", 0.5173, 0.6374, 0.9947], ["Se", 0.5176, 0.6374, 0.1216], ["W", 0.6859, 0.1383, 0.0579], ["Se", 0.3521, 0.8036, 0.993], ["Se", 0.3504, 0.8026, 0.1209], ["W", 0.8515, 0.4705, 0.0575], ["Se", 0.5179, 0.1368, 0.9942], ["Se", 0.5152, 0.1346, 0.1204], ["W", 0.0171, 0.8041, 0.0567], ["Se", 0.6848, 0.4703, 0.9942], ["Se", 0.6846, 0.4706, 0.1215], ["W", 0.0183, 0.3037, 0.0569], ["Se", 0.6852, 0.9725, 0.9942], ["Se", 0.686, 0.9711, 0.1213], ["O", 0.4186, 0.4214, 0.6639], ["O", 0.1061, 0.2544, 0.4783], ["Si", 0.1862, 0.8244, 0.6279], ["O", 0.511, 0.8615, 0.341], ["Hf", 0.1743, 0.9846, 0.4464], ["O", 0.4998, 0.0564, 0.3922], ["O", 0.2689, 0.8084, 0.4403], ["O", 0.2736, 0.9584, 0.7985], ["O", 0.326, 0.5036, 0.7384], ["O", 0.3356, 0.9578, 0.2111], ["O", 0.3743, 0.3701, 0.4651], ["O", 0.9162, 0.2273, 0.2391], ["O", 0.2971, 0.4196, 0.5672], ["O", 0.7988, 0.245, 0.7841], ["Si", 0.3096, 0.5422, 0.3612], ["Hf", 0.6617, 0.8459, 0.5095], ["O", 0.2557, 0.6518, 0.3684], ["O", 0.5859, 0.5485, 0.8842], ["O", 0.0618, 0.1975, 0.5908], ["O", 0.1071, 0.6746, 0.6547], ["O", 0.5632, 0.8523, 0.4396], ["O", 0.5486, 0.6535, 0.5167], ["O", 0.0902, 0.8335, 0.5845], ["O", 0.1643, 0.7565, 0.8813], ["O", 0.136, 0.9548, 0.2733], ["O", 0.5179, 0.2008, 0.7934], ["O", 0.9791, 0.3623, 0.3256], ["O", 0.0816, 0.5824, 0.4956], ["Si", 0.2279, 0.2996, 0.4378], ["O", 0.0324, 0.5104, 0.2398], ["Hf", 0.827, 0.515, 0.3786], ["Si", 0.5801, 0.8439, 0.831], ["O", 0.7086, 0.4243, 0.6292], ["Si", 0.7377, 0.4705, 0.5686], ["Si", 0.5776, 0.7443, 0.6458], ["O", 0.5848, 0.7289, 0.7964], ["O", 0.8407, 0.4225, 0.548], ["Si", 0.568, 0.7959, 0.3819], ["O", 0.1813, 0.4123, 0.6528], ["Hf", 0.0932, 0.5635, 0.316], ["O", 0.4696, 0.8914, 0.8187], ["O", 0.2319, 0.41, 0.3974], ["Si", 0.8486, 0.6816, 0.7559], ["O", 0.5982, 0.9819, 0.2442], ["O", 0.4577, 0.4684, 0.2679], ["O", 0.1051, 0.334, 0.7891], ["O", 0.0587, 0.411, 0.5639], ["Hf", 0.9477, 0.2826, 0.7386], ["Hf", 0.9842, 0.108, 0.526], ["O", 0.2141, 0.9325, 0.6733], ["O", 0.2153, 0.9452, 0.3757], ["O", 0.2646, 0.2412, 0.3137], ["Hf", 0.9449, 0.8119, 0.5364], ["Hf", 0.591, 0.5609, 0.8098], ["O", 0.3312, 0.8467, 0.6055], ["Si", 0.2514, 0.9171, 0.2631], ["O", 0.5873, 0.0687, 0.7145], ["O", 0.6361, 0.6454, 0.6322], ["O", 0.2517, 0.6047, 0.8136], ["O", 0.0416, 0.7792, 0.4716], ["O", 0.9834, 0.9201, 0.394], ["Si", 0.3321, 0.4944, 0.6776], ["O", 0.7627, 0.1598, 0.4001], ["Hf", 0.6594, 0.2077, 0.6587], ["Hf", 0.5122, 0.1272, 0.2403], ["O", 0.5205, 0.4146, 0.757], ["O", 0.1297, 0.7426, 0.7531], ["Hf", 0.609, 0.4897, 0.6782], ["Hf", 0.2537, 0.7799, 0.8171], ["O", 0.6882, 0.2758, 0.2156], ["Si", 0.8278, 0.8112, 0.4056], ["Si", 0.4875, 0.9153, 0.5879], ["O", 0.5421, 0.2748, 0.6946], ["O", 0.5785, 0.8125, 0.8907], ["O", 0.4692, 0.6295, 0.3752], ["O", 0.4175, 0.6518, 0.6594], ["O", 0.8134, 0.6298, 0.5574], ["O", 0.9929, 0.0984, 0.3161], ["Si", 0.4566, 0.2502, 0.7483], ["O", 0.8429, 0.2651, 0.673], ["O", 0.7228, 0.8357, 0.3716], ["Hf", 0.4683, 0.9966, 0.4683], ["Si", 0.647, 0.183, 0.3717], ["O", 0.0248, 0.6056, 0.3996], ["O", 0.7135, 0.9753, 0.8057], ["Si", 0.9747, 0.4378, 0.5211], ["Hf", 0.1697, 0.9613, 0.7423], ["O", 0.4202, 0.233, 0.2394], ["Hf", 0.1273, 0.0513, 0.3362], ["O", 0.841, 0.9105, 0.5551], ["O", 0.7901, 0.6565, 0.3921], ["Hf", 0.4577, 0.4615, 0.5277], ["O", 0.9452, 0.8504, 0.7538], ["O", 0.7057, 0.6554, 0.7303], ["Si", 0.2465, 0.4702, 0.7921], ["O", 0.911, 0.3305, 0.4741], ["O", 0.0728, 0.0065, 0.5064], ["O", 0.6773, 0.3315, 0.3915], ["Hf", 0.0749, 0.2733, 0.2835], ["O", 0.3409, 0.0518, 0.486], ["O", 0.2327, 0.4887, 0.3056], ["Si", 0.1104, 0.691, 0.4511], ["Hf", 0.7883, 0.909, 0.746], ["O", 0.3638, 0.4551, 0.8279], ["O", 0.2956, 0.1613, 0.7404], ["O", 0.5889, 0.4017, 0.5436], ["Hf", 0.6133, 0.0983, 0.7853], ["O", 0.499, 0.9003, 0.5265], ["O", 0.8059, 0.0702, 0.491], ["O", 0.9163, 0.0877, 0.7299], ["O", 0.6623, 0.1957, 0.3097], ["O", 0.5747, 0.0708, 0.6046], ["O", 0.8819, 0.5175, 0.309], ["O", 0.2135, 0.2995, 0.2283], ["O", 0.5758, 0.8374, 0.5983], ["O", 0.6399, 0.1614, 0.4834], ["O", 0.8941, 0.6021, 0.7169], ["O", 0.7976, 0.8132, 0.4665], ["O", 0.3868, 0.0098, 0.301], ["O", 0.0446, 0.4859, 0.7272], ["Hf", 0.8375, 0.3323, 0.2636], ["O", 0.2074, 0.771, 0.2928], ["O", 0.6643, 0.8533, 0.6896], ["Si", 0.3413, 0.3094, 0.2593], ["O", 0.7946, 0.6242, 0.8121], ["Si", 0.0478, 0.6197, 0.7114], ["O", 0.2023, 0.1588, 0.411], ["Si", 0.1506, 0.3603, 0.5935], ["Hf", 0.3389, 0.8675, 0.3577], ["Si", 0.7812, 0.1831, 0.4617], ["H", 0.5763, 0.9332, 0.277], ["H", 0.6953, 0.0227, 0.2399], ["H", 0.0866, 0.5081, 0.2119], ["H", 0.5479, 0.4886, 0.2601], ["H", 0.1386, 0.8122, 0.9002], ["H", 0.5857, 0.7343, 0.9006], ["H", 0.6516, 0.5485, 0.9073], ["H", 0.3486, 0.4426, 0.8642]]}, "definitions": "The barrier for holes is the channel's valence edge less the insulator's, and that for electrons is the insulator's conduction edge less the channel's. By our own rule, the glass's valence edge passes over one filled level for every 20 anions, which in oxides usually puts it 0.2 to 0.7 eV under the highest, and with nitrogen can put it further. Its conduction edge passes over up to as many empty levels that are spread over fewer than ten atoms.", "run_times": ["r²SCAN and HSE06 on the channel in our DFT code, 2 runs (3 to 12 atoms): 24 to 45 s each on 16 vCPUs (AMD EPYC, Intel Xeon).", "melt, quench and vibrations of the glass with PET-MAD, 6 runs (108 atoms): 848 to 2,033 s each on 4 vCPUs (AMD EPYC, Intel Xeon).", "r²SCAN relaxation of the glass in our DFT code, 6 runs (108 atoms): 125 to 521 s each on 16 vCPUs (AMD EPYC, Intel Xeon).", "levels of the glass in our DFT code, once with HSE06 and twice with dielectric-dependent PBE0, 6 runs (108 atoms): 339 to 556 s each on 16 vCPUs (AMD EPYC).", "melt and quench of the film with PET-MAD, 16 runs (138 atoms): 853 to 2,186 s each on 4 vCPUs (AMD EPYC, Intel Xeon).", "relaxation of the sheet on the film with PET-MAD and D3, 16 runs (174 atoms): 344 to 822 s each on 4 vCPUs (AMD EPYC).", "r²SCAN+rVV10 relaxation of the stack in our DFT code, 16 runs (174 atoms): 112 to 174 s each on 16 vCPUs (AMD EPYC)."]}